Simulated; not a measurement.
{"formula": "LuN", "space_group": "Fm-3m", "property": "electronic permittivity and Born charges", "method": {"name": "HSE06 perturbation theory, with the ions held, on the structure from r²SCAN", "program": "dft", "known_error": "In our tests of HSE06 on 19 crystals without moments, the electronic permittivity was typically 2% from the measured one, and at worst 35% too low."}, "notes": ["The indices and the reflectance, at normal incidence, hold well below the gap and above the vibrations, and the polarisability is by Clausius and Mossotti's relation.", "The structure's stability wasn't tested in HSE06."], "caution": "Some of these results are doubtful; see the notes after them.", "values": {"electronic_permittivity": 8.36, "refractive_index": 2.89, "principal_refractive_indices": [2.891, 2.891, 2.891], "birefringence": 0.0, "reflectance_below_the_gap": 0.236, "electronic_polarisability_Å3_per_formula_unit": 4.51, "electronic_permittivity_tensor": [[8.36, 0, 0], [0, 8.36, 0], [0, 0, 8.36]], "born_charges_e": [{"site": "Lu", "mean": 4.12}, {"site": "N", "mean": -4.12}]}, "structure": {"cell": {"a": 4.737}, "sites": [["Lu", "4a", 0, 0, 0], ["N", "4b", 0.5, 0.5, 0.5]], "relaxed_in": "r²SCAN", "starting_structure": "a measured one from the Crystallography Open Database"}, "ground_state": {"method": "r²SCAN", "program": "dft", "energy_above_hull_meV_per_atom": 0, "magnetic_order": "none"}, "notes_on_the_results": {"notes": ["Where the gap without exact exchange is narrow or closed, as it is here, HSE06's electronic permittivity can be far off.", "The remaining notes are on the crystal's structure and ground state.", "In r²SCAN, a gap as narrow as this crystal's is often half the real one, or less."]}, "run_times": {"this_property": ["HSE06 single point (2 atoms, 7×7×7 k-mesh): 6 s on 16 vCPUs (AMD EPYC).", "HSE06 DFPT permittivity and Born charges with their ground state (2 atoms, 7×7×7 k-mesh, 10×10×10 k-mesh for the field's response in a reduced basis, 12×12×12 k-mesh for the sum of the electric susceptibility, 4×4×4 k-mesh for the exact exchange in that response): 82 s on 16 vCPUs (AMD EPYC).", "Together these used 23 vCPU-minutes."]}}